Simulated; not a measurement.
{"formula": "Cu3AsSe2S2", "space_group": "Fmm2", "property": "band gap", "method": {"name": "HSE06, without phonons or spin–orbit coupling, but for the values that name the coupling", "program": "dft", "known_error": "In our tests on 80 compounds of Cu or Ag, HSE06 missed the measured gap by 0.35 eV on average, and was usually too narrow."}, "notes": ["HSE06's band edges were sought on its k-mesh, at points where the ground state's bands lie at or near their edges, and where its own levels pointed to a narrower gap. So a place that symmetry doesn't fix is usually taken from those bands, and is only rough.", "The change that spin–orbit coupling makes to the gap is from HSE06 made self-consistent with it.", "Coordinates of k are in the reciprocal axes of the conventional cell.", "The remaining notes are on the crystal's structure and ground state.", "r²SCAN puts Cu's and Ag's filled d levels too high, so such a compound's gap is typically 0.6 to 1.1 eV too narrow, and can close."], "caution": "Some of these results are doubtful; see the notes after them.", "structure": {"cell": {"a": 7.59, "b": 7.704, "c": 10.788}, "sites": [["Cu", "4a", 0, 0, 0], ["Cu", "8b", 0.25, 0.25, 0.2242], ["As", "4a", 0, 0, 0.4894], ["Se", "8c", 0, 0.245, 0.8599], ["S", "8d", 0.253, 0, 0.1151]], "relaxed_in": "r²SCAN", "starting_structure": "a calculated one from the Open Quantum Materials Database"}, "values": {"band_gap_eV": 0.11, "gap_type": "indirect", "valence_top_at": "Γ", "conduction_bottom_at": "near k = (0, 1, 0.1)", "least_direct_gap_eV": 0.28, "least_direct_gap_at": "Γ", "band_gap_with_spin_orbit_eV": 0.09, "least_direct_gap_with_spin_orbit_eV": 0.26}, "ground_state": {"method": "r²SCAN", "program": "dft", "energy_above_hull_meV_per_atom": 26, "band_gap_eV": 0.0, "magnetic_order": "none"}, "notes_on_the_results": {"notes": ["In so narrow a gap the coupling may have inverted the bands, which this calculation doesn't check."]}, "run_times": {"this_property": ["HSE06 single point with band energies, 3 runs (8 atoms, 5×5×5 k-mesh): from 89 s (bands at 4 k-points) to 2.2 min (bands at 6 k-points) on 16 vCPUs, summing to 5.7 min.", "HSE06 single point (8 atoms, 5×5×5 k-mesh): 48 s on 16 vCPUs (AMD EPYC).", "r²SCAN+SOC single point with band energies (8 atoms, 180 k-points, with a search for the band edges): 68 s on 16 vCPUs (AMD EPYC).", "HSE06+SOC single point with band energies, 2 runs (8 atoms, 5×5×5 k-mesh): 6.8 min (bands at 3 k-points) and 7.3 min (bands at 4 k-points) on 32 vCPUs (AMD EPYC).", "Together these used 9.5 vCPU-hours."]}}